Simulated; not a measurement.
{"material": "amorphous Ag₁₇Se₈₃", "family": "selector and phase-change alloys", "design": {"base": "Se", "second": "Ag", "second_percent": 17, "third": null, "third_percent": 0, "fourth": null, "fourth_percent": 0}, "nominal_atomic_percent": {"Ag": 17.0, "Se": 83.0}, "method": "One cell of this glass, which learned potentials quenched from the melt and DFT then relaxed. One cell's values scatter about the glass's. The melts were cooled under a load, which was chosen to bring six trial glasses near their measured densities. So fast a quench leaves more disorder than a real glass has, and the composition may really crystallise or unmix. VASP then calculated the cells in r²SCAN+rVV10 at one k-point, without spin. A cell counts as relaxed if no force is over 0.15 eV/Å. A learned potential proposes how the ions follow a strain or a field, and directions in which it slides are pinned. That can leave one cell's modulus a fifth too high. The moduli are Voigt's averages, an upper bound. Neighbours are counted within 0.4 Å of the sum of their covalent radii but not across four-membered rings, and their means are over the atoms. The mean bond length averages each kind of bond's median. The formation energy is from the elements' crystals and molecules, whose runs had their own cutoff and k-meshes, with no correction. The electrons' responses are plain r²SCAN's. The spectrum is of independent electrons on a finer mesh, with the empty bands raised by HSE06's shift. Tauc's line is fitted where α is 100,000 to 400,000 per cm. The index is at 1550 nm, from that spectrum alone. The index leaves out the defects' absorption, below the Tauc gap or under 0.25 eV in r²SCAN. A nearly gapless cell's index can be a fifth from the others'.", "check_against_measurements": {"summary": "Against measurements on chalcogenide films and glasses, this method's mean error, and its root-mean-square error in a change, were: density 3% low and 4% (32 cases, and 1 with no value); Young's modulus 14% low and 20% (32 cases); index 7% high and 11% (18 cases); dielectric constant κ 4% high and 24% (8 cases, and 2 with no value); Tauc gap 22% low and 29% (27 cases). Over amorphous materials of all sorts, they were 1% high and 2% for 50 bond lengths, and 1% high and 13% for 53 coordination numbers. Between like materials the Tauc gap did no better than predicting no change. There were too few cases to judge dielectric constant κ. No formation energy or thermal conductivity was compared.", "properties": {"density": {"bar": "met", "least_change_taken_as_resolved": "10%"}, "Young's modulus": {"bar": "missed, with an error in a change of 20%, against a bar of 13% and 44% for predicting no change", "least_change_taken_as_resolved": "22%"}, "refractive index": {"bar": "missed, with an error in a change of 11%, against a bar of 3.5% and 22% for predicting no change", "least_change_taken_as_resolved": "13%"}, "mean bond length": {"bar": "missed, with an error in a change of 2.7% among films, against a bar of 2% and 22% for predicting no change", "least_change_taken_as_resolved": "4%"}, "mean coordination number": {"bar": "missed, with an error in a change of 13% (15% among films), against a bar of 10% and 69% for predicting no change", "least_change_taken_as_resolved": "17%"}}, "failed": {"Tauc gap, between like materials": "an error in a change of 29%, against a bar of 9% and 24% for predicting no change"}}, "atoms_in_the_cell": {"Ag": 18, "Se": 85}, "density_g_per_cm3": 5.192, "youngs_modulus_gpa": 19.654, "mean_coordination": 3.01, "mean_bond_length_angstrom": 2.548, "formation_energy_ev_per_atom": 0.07, "bulk_modulus_gpa": 19.836, "shear_modulus_gpa": 7.362, "failures": [], "structure_from_the_learned_potential": {"cubic_cell_side_angstrom": 13.894, "positions_angstrom": {"Ag": [[9.984, 6.234, 9.817], [2.465, 10.823, 12.751], [3.449, 11.947, 4.313], [3.08, 3.289, 7.804], [3.269, 4.525, 1.818], [5.628, 11.543, 10.216], [2.576, 2.447, 12.259], [3.936, 1.583, 5.298], [12.272, 10.368, 1.38], [1.285, 8.381, 10.341], [8.931, 5.547, 0.065], [7.056, 13.425, 1.575], [5.448, 8.651, 10.421], [4.972, 4.959, 9.553], [12.31, 2.049, 0.133], [11.446, 5.718, 2.135], [8.939, 7.875, 12.049], [11.776, 6.758, 12.189]], "Se": [[0.093, 13.046, 0.91], [3.225, 10.366, 9.905], [1.279, 10.012, 4.621], [1.962, 7.183, 8.079], [10.18, 9.824, 7.33], [13.499, 3.021, 3.656], [11.277, 13.363, 3.263], [9.752, 1.182, 3.462], [5.506, 7.121, 6.039], [11.578, 13.112, 10.062], [5.273, 13.369, 6.593], [0.831, 5.036, 7.686], [10.155, 1.442, 7.59], [0.095, 4.975, 13.819], [0.154, 1.698, 11.796], [12.423, 1.278, 6.712], [0.539, 1.287, 9.489], [5.564, 10.334, 3.838], [10.828, 13.809, 13.475], [4.601, 0.227, 3.146], [10.187, 13.065, 8.172], [4.28, 4.136, 5.658], [13.094, 9.901, 9.311], [2.401, 4.233, 4.247], [0.942, 13.64, 4.292], [6.12, 7.171, 13.864], [13.638, 12.293, 9.278], [13.793, 12.683, 12.465], [8.193, 4.323, 7.633], [1.986, 11.715, 1.541], [10.811, 6.449, 6.156], [6.497, 2.464, 2.351], [5.709, 11.47, 0.471], [4.338, 7.105, 8.246], [6.099, 3.156, 8.085], [13.63, 4.568, 9.709], [13.723, 11.763, 5.216], [12.455, 9.476, 7.08], [11.555, 7.825, 0.594], [5.227, 3.442, 0.568], [1.472, 1.031, 6.165], [1.626, 6.49, 4.726], [9.272, 10.096, 10.662], [0.059, 6.727, 3.041], [3.143, 0.608, 1.339], [9.174, 8.06, 0.735], [4.161, 8.709, 2.911], [6.255, 1.552, 9.791], [10.311, 12.228, 1.437], [8.739, 3.312, 5.62], [5.35, 6.831, 2.239], [12.684, 3.432, 5.855], [4.048, 4.613, 11.896], [2.887, 1.486, 9.588], [10.044, 7.143, 4.075], [0.636, 9.021, 12.833], [7.409, 6.295, 10.584], [12.706, 10.491, 12.498], [11.151, 9.39, 3.787], [7.777, 13.649, 4.187], [2.747, 6.504, 12.211], [1.494, 6.524, 1.012], [7.787, 13.241, 11.695], [9.79, 3.515, 10.985], [8.585, 0.718, 13.447], [4.49, 12.343, 12.554], [7.455, 9.735, 9.14], [11.497, 3.198, 2.462], [12.545, 6.691, 9.792], [8.662, 11.769, 5.238], [6.597, 13.422, 8.518], [7.651, 4.181, 11.736], [3.4, 10.227, 7.536], [7.978, 11.029, 12.524], [7.871, 5.131, 4.239], [6.617, 9.078, 5.771], [4.629, 1.094, 13.484], [0.891, 9.694, 2.255], [1.003, 2.96, 0.749], [9.055, 10.297, 3.362], [9.254, 7.574, 7.518], [11.003, 4.177, 12.918], [3.054, 12.473, 7.007], [8.321, 4.031, 2.221], [4.36, 8.304, 12.832]]}}, "structure_relaxed_by_dft": {"cubic_cell_side_angstrom": 14.04, "positions_angstrom": {"Ag": [[10.023, 6.642, 9.905], [2.741, 10.732, 12.968], [3.398, 11.918, 4.447], [3.239, 3.173, 8.03], [3.46, 4.794, 2.012], [5.664, 11.614, 10.43], [2.322, 2.227, 12.235], [3.953, 1.499, 5.606], [12.468, 10.618, 1.278], [1.216, 8.324, 10.346], [9.679, 5.582, 13.815], [6.911, 0.196, 1.276], [5.509, 8.706, 10.543], [5.088, 4.978, 9.769], [12.331, 2.174, 0.321], [11.832, 5.812, 1.748], [8.948, 7.95, 12.224], [11.896, 7.307, 12.193]], "Se": [[0.265, 13.353, 0.624], [3.225, 10.316, 10.131], [1.211, 10.293, 4.51], [1.937, 6.854, 8.293], [10.234, 9.964, 7.295], [13.338, 3.157, 3.666], [11.295, 13.68, 3.273], [9.533, 1.134, 3.453], [5.589, 7.155, 6.334], [11.801, 13.143, 10.028], [5.275, 13.391, 6.785], [0.905, 4.671, 8.437], [10.254, 1.458, 7.72], [0.234, 5.227, 13.909], [13.955, 1.93, 11.15], [12.564, 1.463, 6.87], [0.914, 1.053, 9.252], [5.527, 10.284, 4.056], [11.138, 14.004, 13.636], [4.547, 0.05, 3.466], [10.353, 13.2, 8.168], [4.184, 4.1, 5.769], [13.158, 9.846, 9.265], [2.316, 4.198, 4.328], [0.672, 13.989, 4.185], [6.327, 7.158, 0.264], [13.804, 12.247, 9.22], [0.152, 12.762, 12.372], [8.279, 4.302, 7.684], [2.034, 11.998, 1.469], [10.937, 6.552, 6.285], [6.349, 2.598, 2.287], [6.038, 11.921, 0.445], [4.378, 7.142, 8.481], [6.204, 3.164, 8.242], [13.586, 4.573, 10.419], [13.696, 12.028, 4.95], [12.487, 9.582, 7.024], [11.729, 8.1, 0.512], [5.097, 3.602, 0.304], [1.384, 0.994, 6.138], [1.444, 6.391, 4.936], [9.346, 10.115, 10.828], [0.068, 6.847, 3.113], [3.058, 0.959, 1.897], [9.294, 7.953, 0.761], [4.165, 8.622, 3.163], [6.565, 1.504, 9.876], [10.561, 12.439, 1.4], [8.859, 3.22, 5.706], [5.443, 6.777, 2.499], [12.843, 3.582, 5.911], [3.82, 4.527, 11.961], [3.229, 1.312, 9.821], [10.397, 7.174, 4.088], [0.756, 9.096, 12.842], [7.521, 6.213, 10.77], [13.034, 10.695, 12.546], [11.256, 9.433, 3.752], [7.726, 13.585, 4.078], [2.972, 6.608, 12.604], [1.597, 6.633, 1.214], [8.117, 13.366, 11.778], [9.962, 3.428, 10.851], [8.892, 0.783, 13.44], [4.575, 12.48, 12.708], [7.503, 9.857, 9.342], [11.329, 3.423, 2.464], [12.592, 6.89, 9.849], [8.701, 11.872, 5.313], [6.713, 13.444, 8.634], [7.959, 4.114, 11.866], [3.198, 10.244, 7.728], [8.005, 11.201, 12.787], [7.959, 5.07, 4.33], [6.474, 9.253, 6.141], [4.27, 1.31, 13.903], [0.938, 9.971, 2.119], [0.831, 3.051, 0.397], [9.164, 10.384, 3.437], [9.295, 7.699, 7.482], [11.436, 4.063, 12.601], [3.011, 12.504, 7.163], [8.095, 4.225, 2.179], [4.696, 8.341, 13.068]]}}, "run_times": ["melt and quench on the learned potential PET-MAD-S 1.6 (with VASP's single points, to correct its pressure), 6 runs (97 to 104 atoms): 3,829 to 4,421 s each on 4 vCPUs (AMD EPYC).", "r²SCAN+rVV10 relaxation in VASP, 6 runs (97 to 104 atoms): 718 to 2,062 s each on 16 vCPUs (AMD EPYC, Intel Xeon).", "a step, with no result, 4 runs: 87 to 125 s each on 16 vCPUs (AMD EPYC).", "r²SCAN+rVV10 elastic constants in VASP, 6 runs (97 to 104 atoms): 900 to 1,842 s each on 16 vCPUs (AMD EPYC, Intel Xeon).", "HSE06 levels in VASP, 4 runs (97 to 104 atoms): 158 to 226 s each on 16 vCPUs (AMD EPYC).", "r²SCAN optical spectrum in VASP, 4 runs (97 to 104 atoms): 532 to 1,128 s each on 16 vCPUs (AMD EPYC)."]}